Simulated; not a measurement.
{"step": "CH2C(CH2)OH* → CH2C(CH2)O* + H*", "face": "Cu(111)", "about": "Part of a network of reactions for the thermal atomic layer deposition of Cu on itself. The slab was cut from the crystal at rev-vdW-DF2's lattice (a = 3.608 Å), and is 6.2 Å thick, with its lowest 50% of atoms held. In rev-vdW-DF2's tests of this slab with Cl, CO and an adatom, a finer k-mesh than the energies' moved an energy of adsorption by up to 0.02 eV (1.4%), a wider cell (where the site was the same) by 0.03 eV (2.2%), and more held layers by 0.04 eV (3.0%), where the percentages are of those energies' mean size.", "method": "Plane-wave PAW DFT in our DFT code. rev-vdW-DF2 made the structures and vibrations, from starts that learned potentials proposed, and r²SCAN+rVV10, optB88-vdW and RPBE are single points on those structures. optB88-vdW is close kin to rev-vdW-DF2, so their agreement shows little, and RPBE has no dispersion, so it binds large fragments too weakly. A star marks what is adsorbed. Each fragment is alone in its cell on a clean face, where a film that grows is crowded and rough. Energies are electronic, with no zero-point energy unless they say so. The slab is Cu64, with its lowest 32 atoms held, in a cell of 0.90 nm² by 22.5 Å, with a dipole correction. Its k-mesh is 2×2 shifted for structures and 4×4 shifted for energies, which are extrapolated from a Gaussian smearing of 0.2 eV. Each energy had a search for lower electronic states. rev-vdW-DF2's also tested for a magnet, and the other methods have spin only where it found one. Wavenumbers are with the slab held still, so by the reduced mass the stretch of a bond to one of its atoms is too low, by up to about half where that atom is much the lighter. Reactants and products are each at their lowest found, and apart, from runs that aren't among those timed here. Atoms count as bonded within 1.22 times the sum of their covalent radii plus 0.1 Å, and hollows of different stacking aren't told apart.", "search": "The learned potential PET-MAD began 18 scans and 40 guesses with the bonds half made, and refined the lowest, which it also tried at 24 other places. Another learned potential climbed from 32 copies of the lowest tops. DFT tried 2 of the lowest paths, and a lower one may exist. Moves between sites and conformers are taken to be faster than the step. One calculator jumped between all these structures, which is the likely cause of any warning on its trajectory's energy.", "known_errors": ["Against 15 barriers of small molecules on Ru, Rh, Ir and NiAl, derived from measurements (three are those of functionals that match molecular beams, one of them RPBE), the mean absolute error was 0.41 eV (46% of the mean size) in rev-vdW-DF2, 0.50 (55%) in r²SCAN+rVV10, 0.35 (39%) in optB88-vdW and 0.16 (18%) in RPBE. On average rev-vdW-DF2 put the 7 from the gas 0.56 eV (77%) too low, the 5 splittings on the surface 0.29 eV (31%) too low and the 3 recombinations 0.28 eV (22%) too high. In rev-vdW-DF2, 29 differences between them of over 0.2 eV (0.87 on average) were 58% off, and 86% had the right sign. So rev-vdW-DF2 missed our pass mark (0.2 eV and 25%, with differences under 50% off and 85% right in sign). RPBE met it. Trends between faces are barely tested. No measured case had a halogen, a precursor or a large ligand, or was on Mo or a silicide.", "A random 162 steps were searched again on PET-MAD alone, about three times as hard and from another seed. In rev-vdW-DF2 its top was over 0.1 eV lower (about 14% of a typical barrier) in 24, and that much higher in 11. Only 10 of the lower ones were converged saddles that lead to the products, and those were at most 0.5 eV lower.", "As a test of the program alone, VASP made r²SCAN+rVV10 single points on the same structures for 1099 steps of smaller fragments without spin. Its barriers differed from our DFT code's by a mean 0.004 eV (0.6% of their mean size), and by at most 0.03."], "outcome": "The top is a saddle that was converged on DFT's forces, with a negative curvature along its mode. DFT relaxations from its two sides gave the structures before and after it. Those could stop at 0.05 eV/Å, so either may be a shelf and no true minimum.", "top_above_the_reactants_eV": {"rev-vdW-DF2": 0.88, "r²SCAN+rVV10": 0.88, "optB88-vdW": 0.92, "RPBE": 1.0, "range": "0.12 eV, 13% of their mean size (0.04 eV without RPBE)"}, "reaction_energy_eV": {"rev-vdW-DF2": 0.05, "r²SCAN+rVV10": -0.21, "optB88-vdW": 0.08, "RPBE": 0.27, "range": "0.48 eV, 315% of their mean size (0.29 eV without RPBE)", "signs": "differ"}, "rates": {"about": "By transition-state theory, at kT/h over the highest in free energy of the top and the two sides, with no tunnelling, diffusion or count of equivalent paths. Where two fragments meet, a constant is per site, and is to be multiplied by both coverages. The adsorbate's atoms vibrate harmonically on a rigid slab, with imaginary modes and those under 50 cm⁻¹ raised to that, which understates the entropy of what is loosely bound.", "°C": [200, 300, 400], "forward": {"rev-vdW-DF2_zero_point_change_to_the_top_eV": -0.21, "rev-vdW-DF2_prefactor_over_the_top_at_300_°C_per_s": "2.4e+12", "log10_rate_constant_per_s": {"rev-vdW-DF2": [5.2, 6.5, 7.4], "r²SCAN+rVV10": [5.2, 6.5, 7.4], "optB88-vdW": [4.8, 6.1, 7.1], "RPBE": [4.0, 5.5, 6.5], "range": [1.2, 1.0, 0.9], "range_without_RPBE": [0.4, 0.4, 0.3]}}, "backward": {"rev-vdW-DF2_zero_point_change_to_the_top_eV": -0.07, "rev-vdW-DF2_prefactor_over_the_top_at_300_°C_per_s": "1.8e+13", "log10_rate_constant_per_s": {"rev-vdW-DF2": [5.0, 6.5, 7.6], "r²SCAN+rVV10": [2.3, 4.3, 5.7], "optB88-vdW": [5.0, 6.5, 7.5], "RPBE": [6.1, 7.4, 8.4], "range": [3.8, 3.1, 2.7], "range_without_RPBE": [2.7, 2.2, 1.9]}}}, "in_rev-vdW-DF2": {"apart": {"CH2C(CH2)OH*": "C to 1 Cu (×2)", "CH2C(CH2)O*": "C to 1 Cu (×3); O to 2 Cu", "H*": "H to 3 Cu"}, "along_the_path": {"before": {"eV_against_the_top_on_the_structures_mesh": -0.88, "parting_O8–H9_Å": 0.98, "bonded": "C to 1 Cu (×2)"}, "top": {"eV_against_the_top_on_the_structures_mesh": 0.0, "parting_O8–H9_Å": 1.48, "bonded": "C to 1 Cu (×2); H to 2 Cu"}, "after": {"eV_against_the_top_on_the_structures_mesh": -0.73, "parting_O8–H9_Å": 3.02, "bonded": "C to 1 Cu (×3); O to 2 Cu; H to 3 Cu"}}, "at_the_top": {"bonds_to_the_slab_Å": {"C1–Cu(s)": [2.08], "C5–Cu(s)": [2.07], "H9–Cu(s)": [1.78, 1.84]}, "own_bonds_Å": {"C1–H2": 1.09, "C1–H3": 1.09, "C1–C4": 1.44, "C4–C5": 1.45, "C5–H6": 1.09, "C5–H7": 1.1, "C4–O8": 1.31}, "bader_charge_e": -0.56, "bader_charges_e": {"C1": -0.18, "H2": 0.03, "H3": 0.04, "C4": 0.64, "C5": -0.18, "H6": 0.04, "H7": 0.03, "O8": -1.05, "H9": 0.07}, "work_function_eV": {"clean": 5.02, "with_it": 4.85}, "d_band_centre_of_the_bonded_atoms_when_clean_eV": -2.44, "largest_move_of_a_slab_atom_Å": 0.15, "wavenumbers_cm-1": "1103i 69 80 130 210 319 342 405 498 626 654 700 717 833 845 891 901 971 1019 1247 1327 1411 1423 3000 3017 3077 3097", "structure_Å": "C1 0.00 0.00 2.17; H2 0.09 -1.04 2.51; H3 -0.90 0.51 2.53; C4 1.20 0.79 2.20; C5 2.52 0.17 2.18; H6 3.32 0.83 2.54; H7 2.57 -0.84 2.60; O8 1.14 2.10 2.18; H9 0.14 2.62 1.21; Cu(s) 0.08 -0.06 0.10; Cu(s) 2.77 -0.02 0.14; Cu(s) -1.12 2.25 0.01; Cu(s) 1.47 2.30 -0.02"}}, "run_times": ["a search for a fragment's poses with the learned potential PET-MAD (73 atoms): 540 s on 16 vCPUs (Intel Xeon).", "a search for a step's saddles with the learned potential PET-MAD (73 atoms): 460 s on 16 vCPUs (Intel Xeon).", "rev-vdW-DF2 search for a saddle and its ends in our DFT code, with the learned potential PET-MAD choosing the steps (73 atoms): 595 s on 16 vCPUs (AMD EPYC).", "rev-vdW-DF2 relaxation of a slab in our DFT code (64 atoms): 33 s on 16 vCPUs (AMD EPYC).", "rev-vdW-DF2 single point on a slab in our DFT code, with a search for lower electronic states, 3 runs (64 to 73 atoms): 61 to 1,308 s each on 16 vCPUs (AMD EPYC, Intel Xeon).", "r²SCAN+rVV10 single point on a slab in our DFT code, with a search for lower electronic states, 2 runs (64 to 73 atoms): 156 to 541 s each on 16 vCPUs (AMD EPYC, Intel Xeon).", "optB88-vdW single point on a slab in our DFT code, with a search for lower electronic states, 2 runs (64 to 73 atoms): 51 to 54 s each on 16 vCPUs (AMD EPYC).", "RPBE single point on a slab in our DFT code, with a search for lower electronic states, 2 runs (64 to 73 atoms): 42 to 43 s each on 16 vCPUs (AMD EPYC).", "searches for saddles and their ends with a learned potential, and not DFT (73 atoms): 21 s on one shared H100.", "rev-vdW-DF2 force constants of an adsorbate by finite differences in our DFT code, 2 runs (73 atoms): 414 to 903 s each on 16 vCPUs (AMD EPYC, Intel Xeon)."]}